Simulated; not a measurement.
{"formula": "InTeCl", "space_group": "P2_1/c", "property": "infrared spectrum", "method": {"name": "r²SCAN+rVV10, from the harmonic vibrations at Γ and the Born charges, with the response to a field in r²SCAN", "program": "dft", "known_error": "In our tests of r²SCAN on 200 measured infrared and Raman lines of 41 crystals, half of the frequencies were within 1.6% and nine in ten within 7%, soft ones worst, but no intensity was compared with a measurement."}, "notes": ["By symmetry, the optical modes are 18Ag + 18Bg, seen in Raman spectra alone; and 17Au + 16Bu, seen in infrared spectra alone.", "Only a few kinds of bond are examined in naming a mode's motion, so it may also stretch others.", "The lines are at their harmonic, transverse frequencies. Stability away from Γ wasn't calculated. Intensities are areas, averaged over directions and for a mole of the formula as it's written. A relative one has the largest as 100, and is null where symmetry forbids the line. Brackets give the direction of the field that is absorbed. Only the main shares of the kinetic energy are given.", "The values leave out spin–orbit coupling.", "The remaining notes are on the crystal's structure and ground state.", "The gap in r²SCAN+rVV10 is typically 20 to 30% too narrow, by our tests.", "With spin–orbit coupling a gap in r²SCAN+rVV10 is usually too narrow, so it needn't be nearer the real one than the gap without."], "caution": "The crystal's structure or ground state is in some doubt; see the notes after the results.", "structure": {"cell": {"a": 7.413, "b": 14.213, "c": 7.059, "beta": 93.99}, "sites": [["In", "4e", 0.1777, 0.1889, 0.3678], ["In", "4e", 0.2066, 0.0246, 0.8727], ["Te", "4e", 0.1599, -0.0017, 0.2658], ["Te", "4e", 0.3988, 0.1725, 0.7264], ["Cl", "4e", 0.0662, 0.7341, 0.475], ["Cl", "4e", 0.3896, 0.6025, 0.2665]], "relaxed_in": "r²SCAN+rVV10", "starting_structure": "a calculated one from the Materials Project"}, "values": {"infrared_active_lines": 33, "strongest_line_cm-1": 303, "its_intensity_km_per_mol": 59.0, "total_intensity_km_per_mol": 477, "highest_polar_longitudinal_frequency_cm-1": 317, "lines": [{"frequency_cm-1": 26, "symmetry": "Au (∥ b)", "relative_intensity": 0, "raman_active": false, "kinetic_energy": "In 60%, Te 33%"}, {"frequency_cm-1": 27, "symmetry": "Bg", "relative_intensity": null, "raman_active": true, "kinetic_energy": "In 66%, Te 23%"}, {"frequency_cm-1": 31, "symmetry": "Ag", "relative_intensity": null, "raman_active": true, "kinetic_energy": "In 48%, Te 36%, Cl 16%"}, {"frequency_cm-1": 34, "symmetry": "Ag", "relative_intensity": null, "raman_active": true, "kinetic_energy": "In 53%, Te 41%"}, {"frequency_cm-1": 37, "symmetry": "Bg", "relative_intensity": null, "raman_active": true, "kinetic_energy": "Te 44%, In 43%"}, {"frequency_cm-1": 37, "symmetry": "Au (∥ b)", "relative_intensity": 2, "raman_active": false, "kinetic_energy": "Te 47%, In 43%"}, {"frequency_cm-1": 43, "symmetry": "Au (∥ b)", "relative_intensity": 0, "raman_active": false, "kinetic_energy": "In 48%, Te 43%"}, {"frequency_cm-1": 44, "symmetry": "Ag", "relative_intensity": null, "raman_active": true, "kinetic_energy": "Te 38%, In 36%, Cl 26%"}, {"frequency_cm-1": 46, "symmetry": "Bu (⊥ b)", "relative_intensity": 17, "raman_active": false, "kinetic_energy": "In 61%, Te 26%"}, {"frequency_cm-1": 46, "symmetry": "Ag", "relative_intensity": null, "raman_active": true, "kinetic_energy": "In 51%, Te 32%, Cl 17%"}, {"frequency_cm-1": 49, "symmetry": "Bg", "relative_intensity": null, "raman_active": true, "kinetic_energy": "Te 50%, In 37%"}, {"frequency_cm-1": 55, "symmetry": "Bu (⊥ b)", "relative_intensity": 7, "raman_active": false, "kinetic_energy": "In 45%, Te 38%, Cl 17%"}, {"frequency_cm-1": 59, "symmetry": "Bu (⊥ b)", "relative_intensity": 21, "raman_active": false, "kinetic_energy": "Cl 44%, Te 33%, In 22%"}, {"frequency_cm-1": 62, "symmetry": "Ag", "relative_intensity": null, "raman_active": true, "kinetic_energy": "Cl 74%"}, {"frequency_cm-1": 64, "symmetry": "Bg", "relative_intensity": null, "raman_active": true, "kinetic_energy": "Te 48%, In 40%"}, {"frequency_cm-1": 64, "symmetry": "Au (∥ b)", "relative_intensity": 7, "raman_active": false, "kinetic_energy": "In 42%, Cl 31%, Te 26%"}, {"frequency_cm-1": 65, "symmetry": "Ag", "relative_intensity": null, "raman_active": true, "kinetic_energy": "Te 43%, In 37%, Cl 19%"}, {"frequency_cm-1": 66, "symmetry": "Bu (⊥ b)", "relative_intensity": 23, "raman_active": false, "kinetic_energy": "In 48%, Cl 28%, Te 24%"}, {"frequency_cm-1": 70, "symmetry": "Bu (⊥ b)", "relative_intensity": 79, "raman_active": false, "kinetic_energy": "Cl 46%, Te 29%, In 25%"}, {"frequency_cm-1": 71, "symmetry": "Bg", "relative_intensity": null, "raman_active": true, "kinetic_energy": "In 58%, Te 23%, Cl 20%"}, {"frequency_cm-1": 72, "symmetry": "Au (∥ b)", "relative_intensity": 0, "raman_active": false, "kinetic_energy": "Cl 83%"}, {"frequency_cm-1": 77, "symmetry": "Ag", "relative_intensity": null, "raman_active": true, "kinetic_energy": "In 55%, Te 26%, Cl 19%"}, {"frequency_cm-1": 79, "symmetry": "Bg", "relative_intensity": null, "raman_active": true, "kinetic_energy": "Cl 72%, In 19%"}, {"frequency_cm-1": 79, "symmetry": "Ag", "relative_intensity": null, "raman_active": true, "kinetic_energy": "Cl 69%, Te 19%"}, {"frequency_cm-1": 79, "symmetry": "Bu (⊥ b)", "relative_intensity": 5, "raman_active": false, "kinetic_energy": "Cl 63%, In 21%, Te 16%"}, {"frequency_cm-1": 80, "symmetry": "Bg", "relative_intensity": null, "raman_active": true, "kinetic_energy": "In 41%, Te 40%, Cl 19%"}, {"frequency_cm-1": 86, "symmetry": "Au (∥ b)", "relative_intensity": 12, "raman_active": false, "kinetic_energy": "In 45%, Te 35%, Cl 20%"}, {"frequency_cm-1": 95, "symmetry": "Au (∥ b)", "relative_intensity": 35, "raman_active": false, "kinetic_energy": "Cl 72%, Te 16%"}, {"frequency_cm-1": 96, "symmetry": "Bg", "relative_intensity": null, "raman_active": true, "kinetic_energy": "Cl 81%"}, {"frequency_cm-1": 97, "symmetry": "Ag", "relative_intensity": null, "raman_active": true, "kinetic_energy": "Cl 88%"}, {"frequency_cm-1": 97, "symmetry": "Bu (⊥ b)", "relative_intensity": 17, "raman_active": false, "kinetic_energy": "Cl 85%"}, {"frequency_cm-1": 101, "symmetry": "Ag", "relative_intensity": null, "raman_active": true, "kinetic_energy": "Cl 82%"}, {"frequency_cm-1": 102, "symmetry": "Au (∥ b)", "relative_intensity": 8, "raman_active": false, "kinetic_energy": "Cl 70%, In 15%"}, {"frequency_cm-1": 103, "symmetry": "Bu (⊥ b)", "relative_intensity": 26, "raman_active": false, "kinetic_energy": "Cl 85%"}, {"frequency_cm-1": 108, "symmetry": "Bg", "relative_intensity": null, "raman_active": true, "kinetic_energy": "Cl 75%"}, {"frequency_cm-1": 118, "symmetry": "Bu (⊥ b)", "relative_intensity": 67, "raman_active": false, "kinetic_energy": "Te 60%, In 32%"}, {"frequency_cm-1": 119, "symmetry": "Ag", "relative_intensity": null, "raman_active": true, "kinetic_energy": "Te 59%, In 36%"}, {"frequency_cm-1": 122, "symmetry": "Au (∥ b)", "relative_intensity": 0, "raman_active": false, "kinetic_energy": "Te 69%, In 24%"}, {"frequency_cm-1": 123, "symmetry": "Bg", "relative_intensity": null, "raman_active": true, "kinetic_energy": "Te 71%, In 21%"}, {"frequency_cm-1": 123, "symmetry": "Bu (⊥ b)", "relative_intensity": 2, "raman_active": false, "kinetic_energy": "Te 68%, In 17%"}, {"frequency_cm-1": 128, "symmetry": "Au (∥ b)", "relative_intensity": 0, "raman_active": false, "kinetic_energy": "Te 73%, In 20%"}, {"frequency_cm-1": 133, "symmetry": "Bg", "relative_intensity": null, "raman_active": true, "kinetic_energy": "Te 48%, In 34%, Cl 18%"}, {"frequency_cm-1": 133, "symmetry": "Ag", "relative_intensity": null, "raman_active": true, "kinetic_energy": "Te 76%, In 19%"}, {"frequency_cm-1": 138, "symmetry": "Bg", "relative_intensity": null, "raman_active": true, "kinetic_energy": "Te 69%, In 22%"}, {"frequency_cm-1": 142, "symmetry": "Au (∥ b)", "relative_intensity": 0, "raman_active": false, "kinetic_energy": "Te 46%, Cl 28%, In 26%"}, {"frequency_cm-1": 142, "symmetry": "Ag", "relative_intensity": null, "raman_active": true, "kinetic_energy": "Te 58%, In 35%"}, {"frequency_cm-1": 145, "symmetry": "Bg", "relative_intensity": null, "raman_active": true, "kinetic_energy": "Te 59%, In 28%"}, {"frequency_cm-1": 146, "symmetry": "Bu (⊥ b)", "relative_intensity": 7, "raman_active": false, "kinetic_energy": "Te 67%, In 22%"}, {"frequency_cm-1": 148, "symmetry": "Ag", "relative_intensity": null, "raman_active": true, "kinetic_energy": "Te 72%, In 22%"}, {"frequency_cm-1": 159, "symmetry": "Au (∥ b)", "relative_intensity": 4, "raman_active": false, "kinetic_energy": "Cl 75%, Te 16%"}, {"frequency_cm-1": 160, "symmetry": "Bg", "relative_intensity": null, "raman_active": true, "kinetic_energy": "Cl 71%, Te 21%"}, {"frequency_cm-1": 163, "symmetry": "Au (∥ b)", "relative_intensity": 23, "raman_active": false, "kinetic_energy": "Te 49%, In 47%"}, {"frequency_cm-1": 163, "symmetry": "Bu (⊥ b)", "relative_intensity": 44, "raman_active": false, "kinetic_energy": "Te 51%, In 49%"}, {"frequency_cm-1": 177, "symmetry": "Au (∥ b)", "relative_intensity": 62, "raman_active": false, "kinetic_energy": "In 58%, Te 39%"}, {"frequency_cm-1": 178, "symmetry": "Bu (⊥ b)", "relative_intensity": 9, "raman_active": false, "kinetic_energy": "In 54%, Te 45%"}, {"frequency_cm-1": 182, "symmetry": "Ag", "relative_intensity": null, "raman_active": true, "kinetic_energy": "In 50%, Te 48%"}, {"frequency_cm-1": 185, "symmetry": "Au (∥ b)", "relative_intensity": 25, "raman_active": false, "kinetic_energy": "In 61%, Te 38%"}, {"frequency_cm-1": 189, "symmetry": "Bg", "relative_intensity": null, "raman_active": true, "kinetic_energy": "In 60%, Te 40%"}, {"frequency_cm-1": 191, "symmetry": "Bu (⊥ b)", "relative_intensity": 35, "raman_active": false, "kinetic_energy": "In 64%, Te 36%"}, {"frequency_cm-1": 193, "symmetry": "Bg", "relative_intensity": null, "raman_active": true, "kinetic_energy": "In 62%, Te 35%"}, {"frequency_cm-1": 194, "symmetry": "Ag", "relative_intensity": null, "raman_active": true, "kinetic_energy": "In 66%, Te 33%"}, {"frequency_cm-1": 288, "symmetry": "Ag", "relative_intensity": null, "raman_active": true, "kinetic_energy": "Cl 78%, In 22%", "motion": "stretches In–Cl"}, {"frequency_cm-1": 289, "symmetry": "Bu (⊥ b)", "relative_intensity": 65, "raman_active": false, "kinetic_energy": "Cl 78%, In 22%", "motion": "stretches In–Cl"}, {"frequency_cm-1": 289, "symmetry": "Au (∥ b)", "relative_intensity": 56, "raman_active": false, "kinetic_energy": "Cl 82%, In 18%", "motion": "stretches In–Cl"}, {"frequency_cm-1": 292, "symmetry": "Bg", "relative_intensity": null, "raman_active": true, "kinetic_energy": "Cl 81%, In 19%", "motion": "stretches In–Cl"}, {"frequency_cm-1": 295, "symmetry": "Ag", "relative_intensity": null, "raman_active": true, "kinetic_energy": "Cl 79%, In 21%", "motion": "stretches In–Cl"}, {"frequency_cm-1": 295, "symmetry": "Au (∥ b)", "relative_intensity": 50, "raman_active": false, "kinetic_energy": "Cl 79%, In 21%", "motion": "stretches In–Cl"}, {"frequency_cm-1": 299, "symmetry": "Bg", "relative_intensity": null, "raman_active": true, "kinetic_energy": "Cl 80%, In 20%", "motion": "stretches In–Cl"}, {"frequency_cm-1": 303, "symmetry": "Bu (⊥ b)", "relative_intensity": 100, "raman_active": false, "kinetic_energy": "Cl 80%, In 20%", "motion": "stretches In–Cl"}]}, "ground_state": {"method": "r²SCAN+rVV10", "program": "dft", "energy_above_hull_meV_per_atom": 1, "magnetic_order": "none"}, "notes_on_the_results": {"notes": ["The Born charges, as means over directions and each element's atoms, are 2.75 for In, −1.23 for Te and −1.53 for Cl. A line's dipole needn't follow from the mean Born charges, since their principal values run from 1.68 to 3.68 for In, from −2.05 to −0.33 for Te and from −2.77 to −1.06 for Cl.", "The remaining notes are on the crystal's structure and ground state.", "The ground state's band edges weren't searched for again with spin–orbit coupling, so its gap with that may be too wide."]}, "run_times": {"this_property": ["r²SCAN+rVV10 finite-difference Γ-point phonons with their ground state (24 atoms, 24 k-points): 4.9 min on 16 vCPUs (Intel Xeon 6975P-C).", "r²SCAN DFPT permittivity and Born charges with their ground state (24 atoms, 24 k-points, further k-points of its own for the field's response): 63 s on 16 vCPUs (AMD EPYC).", "Together these used 95 vCPU-minutes."]}}